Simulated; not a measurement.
{"formula": "HfO2", "space_group": "Pbca", "property": "self-trapping of a carrier as a small polaron", "of": {"carrier": "electron"}, "method": {"name": "r²SCAN supercell at one k-point, searched from several distortions in PBEsol, with the carrier's self-interaction avoided by taking its energy from an orbital of the distorted, neutral cell and its forces from a run with a twentieth of it, and corrected for the cell's size", "program": "VASP 6.6.1, with our DFT code for the permittivities, and pydefect 0.10.1 for the correction", "known_error": "In 34 cases in oxides and halides, of which only three were free holes, it agreed with measurement on whether a carrier traps itself."}, "notes": ["The values leave out spin–orbit coupling.", "The remaining notes are on the crystal's structure and ground state.", "The measured crystal that matches it was made under high pressure, and may be only metastable at normal pressure.", "A real form can lie above another if it is made at high pressure or temperature. DFT can also misrank two forms, as r²SCAN puts rutile above anatase, and hcp Co above bcc.", "The gap in r²SCAN is typically 20 to 30% too narrow, by our tests."], "caution": "Some of these results are doubtful; see the notes after them.", "structure": {"cell": {"a": 5.063, "b": 10.012, "c": 5.23}, "sites": [["Hf", "8c", 0.2453, 0.1155, 0.0351], ["O", "8c", 0.0023, 0.0229, 0.7385], ["O", "8c", 0.1275, 0.7102, 0.3742]], "relaxed_in": "r²SCAN", "starting_structure": "a measured one from the Crystallography Open Database"}, "values": {"trapping_energy_eV": null}, "ground_state": {"method": "r²SCAN", "program": "our DFT code", "energy_above_hull_meV_per_atom": 15, "magnetic_order": "none"}, "notes_on_the_results": {"notes": ["The supercell has 96 atoms, and its images lie 10.5 Å apart. In that cell, at one mean-value k-point, away from Γ, VASP relaxed two starting distortions with PBEsol, and then with r²SCAN the lowest that stayed localised. In r²SCAN, at that k-point, the undistorted cell's lowest empty orbital is 94% on Hf and 6% on O, counting only what lies within spheres about the atoms, which would miss much of it if it is s-like. The electron's level is the energy of the lowest empty orbital of the distorted, neutral cell.", "The numbers below aren't settled, and the electron may not be trapped at all, since it is spread over many atoms, and bound only by the correction for the cell's size.", "The electron may trap itself, but gains only 0.10 eV over a free one at the conduction-band bottom, which is within this method's error. Its level lies 0.67 eV below that edge, and the distortion costs 0.57 eV of that. In this small cell the electron is on the verge of spreading out, so these numbers are for the lowest-energy structure in which it stayed localised. The true polaron may be a little wider, with a slightly different energy, and its level's depth is less certain than usual.", "22% of its orbital is on one Hf, with 34% in all on three more Hf nearby. The first Hf's 7 bonds to O, of 2.04 to 2.21 Å, change by between −0.05 and +0.05 Å.", "These energies already include pydefect's correction for the cell's small size, mostly for the ions' polarisation beyond it. It lowers the electron's energy by 0.29 eV and deepens its level by 0.55 eV, but those parts depend on the supercell, and only the totals belong to the crystal. The correction uses a high-frequency permittivity of 4.6 to 4.8 by axis, and a static permittivity of 19 to 23 by axis.", "Hopping barrier: not settled, since at a hop's midpoint the carrier spreads too far for this cell to show whether it is still bound.", "The remaining notes are on the crystal's structure and ground state.", "The crystal lies 15 meV per atom above another structure of this formula, a measured one (COD 1528988) in space group P2_1/c."]}, "run_times": {"this_property": ["Our DFT code, r²SCAN single point (24 atoms, 48 k-points): 27 s on 4 vCPUs (AMD EPYC 7R43).", "Our DFT code, r²SCAN DFPT Γ-point phonons, permittivity and Born charges with their ground state (24 atoms, 48 k-points, further k-points of its own for the field's response): 2.5 min on 4 vCPUs (AMD EPYC 9R05).", "pydefect, finite-size charge corrections, 3 runs: 4 to 5 s each on 4 vCPUs (AMD EPYC), summing to 13 s."]}}